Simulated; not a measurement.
{"formula": "Cd(SO2)2(AsF6)2", "space_group": "Fdd2", "property": "effective masses", "method": {"name": "r²SCAN without spin–orbit coupling or phonons, as the bare bands' conductivity masses, averaged over each edge's carriers at 300 K", "program": "The DFT code and BoltzTraP2 26.3.1"}, "notes": ["A carrier's mass is the harmonic mean over directions.", "The distance to the next band is the least at one k-point, among the states within 0.1 eV of the edge.", "A density-of-states mass gives the effective density of states at 300 K, and can lie under the conductivity mass where a band isn't parabolic.", "Values are capped at 50 mₑ. A heavier mass is only rough, and the interpolation's noise can make it far too light.", "The remaining notes are on the crystal's structure and ground state.", "The gap of a halide in r²SCAN is typically 25 to 35% too narrow, by our tests."], "caution": "Some of these results are doubtful; see the notes after them.", "values": {"electron_mass_mₑ": 7.7, "electron_masses_by_direction_mₑ": {"along a": 3.3, "along c": 13, "along b": "over 50"}, "electron_density_of_states_mass_mₑ": 12, "effective_density_of_conduction_states_at_300_K_per_cm3": 1e+21, "conduction_bottom_at": "Γ", "distance_to_the_next_conduction_band_eV": 0.0, "hole_mass_mₑ": 10, "hole_masses_by_direction_mₑ": {"along a": 6.3, "along b": 12, "along c": 20}, "hole_density_of_states_mass_mₑ": 7.3, "effective_density_of_valence_states_at_300_K_per_cm3": 4.9e+20, "valence_top_at": "Γ", "distance_to_the_next_valence_band_eV": 0.0}, "structure": {"cell": {"a": 15.277, "b": 17.871, "c": 8.398}, "sites": [["Cd", "8a", 0, 0, 0.0424], ["As", "16b", 0.0793, 0.196, 0.9314], ["S", "16b", 0.0752, 0.1221, 0.4273], ["O", "16b", 0.0586, 0.0755, 0.2911], ["O", "16b", 0.1124, 0.4325, 0.656], ["F", "16b", 0.0031, 0.1985, 0.0827], ["F", "16b", -0.0011, 0.1847, 0.7917], ["F", "16b", 0.0908, 0.4414, 0.0372], ["F", "16b", 0.0867, 0.4547, 0.3251], ["F", "16b", 0.084, 0.097, 0.955], ["F", "16b", 0.0749, 0.293, 0.9123]], "relaxed_in": "r²SCAN", "starting_structure": "a calculated one from the Materials Project"}, "ground_state": {"method": "r²SCAN", "program": "dft", "energy_above_hull_meV_per_atom": 26, "magnetic_order": "none"}, "notes_on_the_results": {"notes": ["Electrons, whose edge lies at Γ: 3.30 mₑ along a, 12.9 along c and 110 along b, with a harmonic mean of 7.70. Their density-of-states mass, with all bands and valleys, is 12.0 mₑ. At the edge's own wavevector, the next band lies 0.04 eV higher. Among the states within 0.1 eV of the edge, that vertical distance falls to zero.", "The remaining notes are on the crystal's structure and ground state.", "The crystal's relaxation moved far from the starting structure."], "on_the_method": {"known_error": "We have no test on bands as narrow as its electrons' and holes', whose masses depend strongly on the functional, and whose real carriers often hop as small polarons."}}, "run_times": {"this_property": ["r²SCAN single point with band energies, 5 runs (42 atoms, 3×3×3 k-mesh): from 28 s (bands at 27 k-points) to 3.8 min (bands at 320 k-points) on 16 vCPUs (AMD EPYC), summing to 11 min.", "BoltzTraP2, band interpolation and Boltzmann transport (42 atoms, 8 bands, 271 irreducible k-points): 3 s on 4 vCPUs (AMD EPYC).", "Together these used 2.9 vCPU-hours."]}}